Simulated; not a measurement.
{"material": "Zr₂Rh on InP(001)", "family": "metallic compounds on III–V and II–VI semiconductors", "design": {"semiconductor": "InP", "face": "(001)", "contact": "Zr2Rh"}, "name": "Zr₂Rh on InP(001)", "semiconductor": "InP", "semiconductor_face": "(001)", "contact": "Zr2Rh", "contact_structure": "relaxed from COD 1524522", "contact_space_group": "I4/mcm", "spin": "none, so any magnetic order is left out", "terminating_element": null, "segregated_element": null, "method": "Periodic cells of alternating semiconductor and contact, each with two interfaces and its own orientation of the contact, which takes the strain. The learned potential PET-MAD chose each cell's endings and arrangement. Our DFT code then relaxed all but the semiconductor's middle in r²SCAN (PAW, 480 eV). A barrier joins r²SCAN's Fermi level to the bulk's HSE06 band edges through the electrostatic potential in that middle, with spin–orbit coupling in the valence edge. It and the interface energy are means of the cell's two interfaces. The interface energy is against the bulk semiconductor and the strained contact, whose strain energy is the learned potential's, at the chemical potentials given, and against the pure element for any added atoms. A relaxation has settled once its forces are under 0.12 eV/Å and the next step promises under 0.03 eV, or once they are under 0.35 eV/Å and two steps have gained under 0.03 eV.", "check_against_measurements": {"summary": "This method failed its comparison with measurements on such contacts. Against 47 published barriers of cleanly laid contacts on III–V crystals, nearly all pure metals and two on an antimony-covered face, it was 0.30 eV off (root mean square), and 0.19 eV too low on average. The difference between two contacts on one crystal was 0.22 eV off, which is worse than the 0.17 eV of predicting none, though the difference between two semiconductors under one metal did beat that. These compounds, the ordered alloys and interface energies are unchecked. So these values are this method's, and aren't known to be a real contact's.", "properties": {}}, "notes": ["every interface is clean and at 0 K; the search lets the outer 3 to 4 Å of each crystal mix, which for a reactive metal can take up most or all of the contact, as that may be only 11 Å thick", "the search is short and can miss the lowest arrangement, and the barriers have no image lowering or band bending", "the k-mesh is shifted to leave out the zone's centre, so states at a band's very edge aren't sampled; a negative barrier means that the Fermi level lies in the band, and its size is rough", "VASP supplied the band edges' small steps from the k-mesh to the true extrema, and the spin–orbit shift"], "caution": "Some of these results are doubtful; see the notes after them.", "electron_barrier_eV": 0.29, "hole_barrier_eV": 1.04, "hse06_band_gap_eV": 1.34, "interface_energy_J_per_m2": -0.76, "values_are": "means over the cells", "cells_without_a_result": 0, "barrier_standard_error_eV": 0.11, "barrier_standard_error_is": "from the difference between a cell's two interfaces", "chemical_potentials_against_the_elements_eV": {"In": -0.38, "P": -0.38, "Zr": -0.44, "Rh": -0.89}, "cells": [{"contact_face": "(101)", "contact_strains_percent": [-3.0, -3.5], "area_angstrom2": 104.6, "formula": "In48P56Rh22Zr49", "electron_barrier_eV": 0.15, "hole_barrier_eV": 1.19, "interface_energy_J_per_m2": -0.86, "k_mesh": [4, 2, 1], "largest_force_eV_per_angstrom": 0.092, "relaxation_settled": true, "thickest_mixed_layer_angstrom": 3.2, "contact_atoms": 71, "contact_atoms_over_3.6_angstrom_from_the_semiconductors": 32, "structure_from_the_learned_potential": {"lattice_angstrom": [[8.349, 0.0, 0.0], [0.0, 12.523, 0.0], [1.524, -4.638, 38.024]], "species": ["Zr", "Zr", "Zr", "Rh", "Rh", "Rh", "Rh", "Zr", "Zr", "Zr", "Zr", "Zr", "Rh", "P", "P", "Zr", "Zr", "Zr", "Rh", "Zr", "Zr", "P", "P", "Zr", "P", "P", "Rh", "P", "Zr", "Zr", "In", "In", "In", "In", "In", "In", "P", "P", "P", "P", "P", "P", "In", "In", "In", "In", "In", "In", "P", "P", "P", "P", "P", "P", "In", "In", "In", "In", "In", "In", "P", "P", "P", "P", "P", "P", "In", "In", "In", "In", "In", "In", "P", "P", "P", "P", "P", "P", "In", "In", "In", "In", "In", "In", "P", "P", "P", "P", "P", "P", "In", "In", "In", "In", "In", "In", "P", "P", "P", "P", "P", "P", "In", "In", "In", "In", "In", "In", "P", "P", "P", "P", "P", "P", "In", "In", "In", "In", "In", "Zr", "In", "P", "P", "P", "P", "P", "P", "Zr", "Zr", "Zr", "Zr", "Rh", "Zr", "Rh", "Rh", "Zr", "Zr", "Zr", "P", "Zr", "Zr", "Zr", "Zr", "Rh", "Rh", "Rh", "Rh", "Zr", "Zr", "Zr", "Zr", "Zr", "Zr", "Zr", "Zr", "Rh", "Rh", "Rh", "Rh", "Zr", "Zr", "Zr", "Zr", "Zr", "Zr", "Zr", "Zr", "Rh", "Rh", "Rh", "Rh", "Zr", "Zr", "Zr", "Zr"], "cartesian_positions_angstrom": [[2.46, 7.625, -16.161], [2.358, 1.224, -15.949], [6.723, 10.693, -15.858], [0.044, 2.536, -15.794], [4.178, 11.39, -15.666], [4.074, 5.566, -15.507], [8.173, 8.205, -15.611], [6.484, 4.453, -15.447], [1.411, 4.708, -15.33], [1.684, 10.602, -15.126], [5.595, 7.823, -15.173], [5.957, 1.337, -15.076], [0.047, 12.539, -14.577], [3.842, 0.462, -13.978], [1.345, 8.271, -13.81], [3.54, 3.181, -13.624], [8.036, 6.423, -13.076], [4.442, 10.497, -13.048], [5.582, 5.54, -13.02], [0.171, 2.508, -13.078], [3.212, 6.673, -13.026], [6.72, 12.053, -13.015], [5.994, 3.208, -12.908], [7.66, 9.684, -12.903], [1.597, 4.654, -12.674], [5.604, 7.984, -12.58], [2.084, 0.688, -12.62], [1.716, 10.881, -12.431], [5.074, 0.94, -11.733], [0.064, 12.278, -10.955], [2.164, 2.209, -10.469], [6.617, 6.219, -10.372], [6.068, 10.211, -10.347], [1.31, 6.302, -10.343], [7.289, 2.54, -10.285], [3.004, 10.344, -10.218], [6.242, 0.169, -9.165], [2.048, 12.49, -8.928], [2.153, 8.317, -8.903], [2.039, 4.243, -8.902], [6.306, 4.257, -8.762], [6.246, 8.226, -8.791], [4.196, 12.509, -7.424], [4.126, 4.16, -7.432], [4.175, 8.23, -7.338], [-0.03, 12.555, -7.397], [0.039, 4.237, -7.283], [0.034, 8.416, -7.419], [4.173, 2.069, -5.949], [4.172, 6.179, -5.872], [4.182, 10.408, -5.952], [-0.004, 2.089, -5.912], [0.021, 6.346, -5.887], [-0.018, 10.478, -5.927], [6.262, 10.436, -4.428], [6.262, 2.087, -4.428], [6.262, 6.262, -4.428], [2.087, 10.436, -4.428], [2.087, 2.087, -4.428], [2.087, 6.262, -4.428], [6.262, 0.0, -2.952], [6.262, 4.174, -2.952], [6.262, 8.349, -2.952], [2.087, 0.0, -2.952], [2.087, 4.174, -2.952], [2.087, 8.349, -2.952], [0.0, 8.349, -1.476], [0.0, 12.524, -1.476], [0.0, 4.174, -1.476], [4.174, 8.349, -1.476], [4.174, 12.524, -1.476], [4.174, 4.174, -1.476], [0.0, 10.436, 0.0], [0.0, 2.087, 0.0], [0.0, 6.262, 0.0], [4.174, 10.436, 0.0], [4.174, 2.087, 0.0], [4.174, 6.262, 0.0], [2.087, 6.262, 1.476], [2.087, 10.436, 1.476], [2.087, 2.087, 1.476], [6.262, 6.262, 1.476], [6.262, 10.436, 1.476], [6.262, 2.087, 1.476], [2.087, 8.349, 2.952], [2.087, 0.0, 2.952], [2.087, 4.174, 2.952], [6.262, 8.349, 2.952], [6.262, 0.0, 2.952], [6.262, 4.174, 2.952], [4.174, 4.174, 4.428], [4.174, 8.349, 4.428], [4.174, 12.524, 4.428], [0.0, 4.174, 4.428], [0.0, 8.349, 4.428], [0.0, 0.0, 4.428], [4.151, 6.268, 5.908], [4.163, 10.422, 5.928], [4.264, 2.099, 5.866], [-0.061, 6.259, 5.912], [0.036, 10.437, 5.963], [0.006, 2.08, 5.934], [6.272, 2.159, 7.438], [6.213, 6.299, 7.417], [6.258, 10.34, 7.376], [2.176, 2.097, 7.242], [2.039, 6.372, 7.328], [2.128, 10.374, 7.481], [6.072, 12.482, 8.741], [6.159, 4.232, 8.927], [2.108, 4.163, 8.792], [1.996, 8.294, 9.003], [6.232, 8.343, 9.019], [2.344, 0.151, 8.954], [8.288, 12.512, 9.819], [4.106, 7.53, 10.272], [8.257, 4.796, 10.279], [4.114, 4.649, 10.537], [8.234, 7.891, 10.634], [1.933, 2.344, 10.619], [4.392, 11.915, 10.695], [0.37, 10.52, 11.329], [7.894, 1.952, 11.49], [3.208, 1.467, 12.631], [2.925, 7.893, 12.682], [7.047, 4.88, 12.805], [7.13, 11.013, 12.806], [5.554, 2.779, 12.795], [1.19, 5.992, 12.837], [5.303, 9.15, 12.958], [1.356, 12.224, 13.136], [2.905, 3.85, 13.126], [4.555, 5.951, 13.341], [7.008, 7.204, 13.453], [7.16, 0.746, 13.515], [0.618, 9.118, 13.57], [0.451, 2.991, 13.73], [4.733, 12.193, 13.746], [2.985, 10.329, 13.977], [3.071, 1.867, 15.308], [3.044, 7.998, 15.389], [7.151, 5.047, 15.399], [7.281, 11.158, 15.448], [4.623, 4.03, 15.526], [0.463, 7.186, 15.664], [0.525, 0.916, 15.689], [4.683, 10.208, 15.739], [2.119, 4.993, 15.751], [6.287, 8.095, 15.896], [6.318, 1.861, 15.863], [2.059, 11.242, 16.233], [4.703, 6.024, 17.535], [0.557, 2.984, 17.497], [4.741, 12.302, 17.59], [0.508, 9.134, 17.708], [6.326, 10.146, 17.992], [2.201, 6.879, 17.89], [6.365, 3.791, 17.868], [2.213, 0.875, 17.92], [3.825, 9.121, 18.308], [8.005, 6.091, 18.272], [3.839, 2.973, 18.237], [7.955, 12.328, 18.248], [6.47, 8.173, 19.985], [2.209, 4.978, 19.942], [6.412, 1.833, 19.93], [2.23, 11.23, 19.743], [8.01, 10.447, 20.277], [3.927, 7.039, 20.137], [8.074, 3.911, 20.147], [3.896, 0.863, 20.155], [5.541, 11.289, 20.678], [1.363, 8.099, 20.513], [5.622, 4.994, 20.338], [1.276, 1.783, 20.44]]}, "structure_relaxed_in_r2scan": {"lattice_angstrom": [[8.349, 0.0, 0.0], [0.0, 12.523, 0.0], [1.467, -4.596, 37.992]], "species": ["Zr", "Zr", "Zr", "Rh", "Rh", "Rh", "Rh", "Zr", "Zr", "Zr", "Zr", "Zr", "Rh", "P", "P", "Zr", "Zr", "Zr", "Rh", "Zr", "Zr", "P", "P", "Zr", "P", "P", "Rh", "P", "Zr", "Zr", "In", "In", "In", "In", "In", "In", "P", "P", "P", "P", "P", "P", "In", "In", "In", "In", "In", "In", "P", "P", "P", "P", "P", "P", "In", "In", "In", "In", "In", "In", "P", "P", "P", "P", "P", "P", "In", "In", "In", "In", "In", "In", "P", "P", "P", "P", "P", "P", "In", "In", "In", "In", "In", "In", "P", "P", "P", "P", "P", "P", "In", "In", "In", "In", "In", "In", "P", "P", "P", "P", "P", "P", "In", "In", "In", "In", "In", "In", "P", "P", "P", "P", "P", "P", "In", "In", "In", "In", "In", "Zr", "In", "P", "P", "P", "P", "P", "P", "Zr", "Zr", "Zr", "Zr", "Rh", "Zr", "Rh", "Rh", "Zr", "Zr", "Zr", "P", "Zr", "Zr", "Zr", "Zr", "Rh", "Rh", "Rh", "Rh", "Zr", "Zr", "Zr", "Zr", "Zr", "Zr", "Zr", "Zr", "Rh", "Rh", "Rh", "Rh", "Zr", "Zr", "Zr", "Zr", "Zr", "Zr", "Zr", "Zr", "Rh", "Rh", "Rh", "Rh", "Zr", "Zr", "Zr", "Zr"], "cartesian_positions_angstrom": [[2.491, 7.559, -16.21], [2.38, 1.164, -15.905], [6.809, 10.684, -15.842], [0.063, 2.485, -15.769], [4.249, 11.433, -15.651], [4.06, 5.534, -15.453], [8.174, 8.104, -15.636], [6.476, 4.416, -15.468], [1.393, 4.646, -15.328], [1.726, 10.497, -15.188], [5.558, 7.858, -15.208], [6.03, 1.309, -15.062], [0.135, 12.502, -14.491], [3.893, 0.492, -13.939], [1.332, 8.235, -13.842], [3.539, 3.202, -13.637], [7.999, 6.408, -13.124], [4.514, 10.488, -13.092], [5.584, 5.538, -12.965], [0.188, 2.539, -13.005], [3.239, 6.707, -13.01], [6.76, 12.036, -12.962], [6.001, 3.226, -12.961], [7.743, 9.694, -12.863], [1.617, 4.696, -12.686], [5.615, 8.007, -12.617], [2.116, 0.851, -12.584], [1.74, 11.04, -12.573], [5.168, 1.006, -11.752], [0.109, 12.312, -10.933], [2.157, 2.23, -10.368], [6.622, 6.207, -10.399], [6.16, 10.23, -10.33], [1.328, 6.349, -10.406], [7.325, 2.522, -10.213], [3.01, 10.338, -10.324], [6.219, 0.171, -9.139], [2.028, 12.446, -8.921], [2.101, 8.358, -8.92], [2.065, 4.3, -8.891], [6.304, 4.259, -8.757], [6.204, 8.21, -8.788], [4.175, 12.514, -7.429], [4.136, 4.169, -7.414], [4.118, 8.237, -7.359], [-0.047, 12.535, -7.396], [0.052, 4.24, -7.297], [-0.002, 8.418, -7.434], [4.168, 2.072, -5.935], [4.17, 6.198, -5.861], [4.175, 10.407, -5.944], [-0.004, 2.092, -5.908], [0.018, 6.347, -5.881], [-0.024, 10.465, -5.907], [6.262, 10.436, -4.428], [6.262, 2.087, -4.428], [6.262, 6.262, -4.428], [2.087, 10.436, -4.428], [2.087, 2.087, -4.428], [2.087, 6.262, -4.428], [6.262, 0.0, -2.952], [6.262, 4.174, -2.952], [6.262, 8.349, -2.952], [2.087, 0.0, -2.952], [2.087, 4.174, -2.952], [2.087, 8.349, -2.952], [0.0, 8.349, -1.476], [0.0, 12.524, -1.476], [0.0, 4.174, -1.476], [4.174, 8.349, -1.476], [4.174, 12.524, -1.476], [4.174, 4.174, -1.476], [0.0, 10.436, 0.0], [0.0, 2.087, 0.0], [0.0, 6.262, 0.0], [4.174, 10.436, 0.0], [4.174, 2.087, 0.0], [4.174, 6.262, 0.0], [2.087, 6.262, 1.476], [2.087, 10.436, 1.476], [2.087, 2.087, 1.476], [6.262, 6.262, 1.476], [6.262, 10.436, 1.476], [6.262, 2.087, 1.476], [2.087, 8.349, 2.952], [2.087, 0.0, 2.952], [2.087, 4.174, 2.952], [6.262, 8.349, 2.952], [6.262, 0.0, 2.952], [6.262, 4.174, 2.952], [4.174, 4.174, 4.428], [4.174, 8.349, 4.428], [4.174, 12.524, 4.428], [0.0, 4.174, 4.428], [0.0, 8.349, 4.428], [0.0, 0.0, 4.428], [4.147, 6.269, 5.906], [4.169, 10.426, 5.914], [4.269, 2.097, 5.862], [-0.05, 6.259, 5.899], [0.044, 10.439, 5.947], [0.009, 2.085, 5.93], [6.278, 2.16, 7.45], [6.22, 6.292, 7.412], [6.267, 10.363, 7.379], [2.184, 2.105, 7.268], [2.039, 6.366, 7.355], [2.135, 10.387, 7.48], [6.084, 12.496, 8.778], [6.186, 4.234, 8.931], [2.155, 4.178, 8.799], [1.977, 8.314, 8.993], [6.25, 8.342, 8.977], [2.361, 0.131, 8.943], [8.332, 12.492, 9.812], [4.113, 7.587, 10.263], [8.278, 4.795, 10.308], [4.146, 4.701, 10.54], [8.203, 7.843, 10.654], [1.923, 2.434, 10.755], [4.375, 11.786, 10.68], [0.29, 10.487, 11.348], [7.955, 1.866, 11.578], [3.32, 1.41, 12.586], [2.922, 7.868, 12.694], [7.041, 4.892, 12.786], [7.148, 11.018, 12.866], [5.574, 2.781, 12.9], [1.134, 5.998, 12.869], [5.306, 9.185, 12.919], [1.337, 12.282, 13.07], [2.894, 3.789, 13.071], [4.528, 5.916, 13.378], [6.973, 7.202, 13.42], [7.162, 0.732, 13.543], [0.608, 9.111, 13.605], [0.415, 3.028, 13.825], [4.723, 12.155, 13.759], [2.946, 10.321, 13.916], [3.043, 1.821, 15.282], [3.041, 7.988, 15.37], [7.129, 5.039, 15.386], [7.31, 11.141, 15.479], [4.643, 3.959, 15.497], [0.491, 7.212, 15.632], [0.545, 0.922, 15.668], [4.697, 10.175, 15.676], [2.089, 4.961, 15.774], [6.314, 8.088, 15.906], [6.283, 1.805, 15.98], [2.063, 11.233, 16.188], [4.684, 6.005, 17.447], [0.556, 3.006, 17.482], [4.743, 12.242, 17.602], [0.526, 9.149, 17.651], [6.347, 10.104, 17.969], [2.197, 6.889, 17.849], [6.332, 3.856, 17.837], [2.2, 0.798, 17.911], [3.832, 9.1, 18.257], [7.991, 6.109, 18.267], [3.796, 2.939, 18.207], [7.934, 12.359, 18.304], [6.438, 8.192, 19.971], [2.181, 4.951, 19.908], [6.365, 1.89, 19.861], [2.258, 11.173, 19.71], [8.021, 10.436, 20.255], [3.893, 7.061, 20.114], [8.014, 3.983, 20.128], [3.859, 0.851, 20.163], [5.53, 11.278, 20.697], [1.366, 8.084, 20.498], [5.571, 5.032, 20.357], [1.232, 1.764, 20.396]]}}, {"contact_face": "(001)", "contact_strains_percent": [1.7, 1.7], "area_angstrom2": 87.1, "formula": "In39P46Rh18Zr34", "electron_barrier_eV": 0.31, "hole_barrier_eV": 1.03, "interface_energy_J_per_m2": -0.58, "rough_electron_barriers_at_the_semiconductors_upper_and_lower_faces_from_the_field_in_its_middle_eV": [0.0, 0.61], "k_mesh": [4, 4, 1], "largest_force_eV_per_angstrom": 0.107, "relaxation_settled": true, "thickest_mixed_layer_angstrom": 1.5, "contact_atoms": 52, "contact_atoms_over_3.6_angstrom_from_the_semiconductors": 27, "structure_from_the_learned_potential": {"lattice_angstrom": [[4.174, 8.349, 0.0], [-8.349, 4.174, 0.0], [3.779, -0.078, 35.914]], "species": ["Rh", "Rh", "Rh", "Rh", "Zr", "Zr", "Zr", "Zr", "Zr", "Zr", "Zr", "Zr", "P", "Rh", "Rh", "P", "P", "P", "P", "Zr", "In", "In", "In", "In", "P", "P", "P", "P", "P", "In", "In", "In", "In", "In", "P", "P", "P", "P", "P", "In", "In", "In", "In", "In", "P", "P", "P", "P", "P", "In", "In", "In", "In", "In", "P", "P", "P", "P", "P", "In", "In", "In", "In", "In", "P", "P", "P", "P", "P", "In", "In", "In", "In", "In", "P", "P", "P", "P", "P", "In", "In", "In", "In", "In", "P", "P", "P", "P", "P", "In", "In", "In", "In", "Zr", "In", "P", "P", "P", "P", "P", "P", "Rh", "Rh", "Rh", "Rh", "Zr", "Zr", "Zr", "Zr", "Zr", "Zr", "Zr", "Zr", "Rh", "Rh", "Rh", "Rh", "Zr", "Zr", "Zr", "Zr", "Zr", "Zr", "Zr", "Zr", "Rh", "Rh", "Rh", "Rh", "Zr", "Zr", "Zr", "Zr", "Zr", "Zr", "Zr", "Zr"], "cartesian_positions_angstrom": [[-4.173, 12.531, -14.752], [0.015, 10.435, -14.771], [-2.082, 6.261, -14.661], [-6.259, 8.347, -14.598], [-1.856, 8.678, -13.367], [-2.313, 3.843, -13.362], [0.38, 6.018, -13.332], [-4.545, 6.507, -13.334], [-5.941, 3.673, -13.319], [1.776, 8.85, -13.302], [-4.65, 10.104, -13.236], [0.481, 2.427, -13.235], [-4.167, 12.525, -12.305], [-0.0, 10.437, -11.933], [-6.259, 8.342, -11.57], [-4.081, 4.512, -11.592], [-0.095, 8.012, -11.587], [-3.798, 8.246, -11.576], [-0.372, 4.281, -11.574], [-2.084, 6.258, -10.824], [-6.272, 5.873, -10.522], [2.103, 6.642, -10.526], [-1.971, 10.265, -10.196], [-2.219, 2.247, -10.188], [-6.263, 8.345, -9.071], [2.159, 8.446, -8.766], [-6.335, 4.065, -8.768], [-2.102, 4.418, -8.853], [-2.072, 8.099, -8.854], [-0.02, 8.312, -7.36], [-4.158, 4.207, -7.36], [-4.212, 8.318, -7.498], [-0.0, -0.001, -7.246], [0.037, 4.202, -7.496], [-4.174, 2.085, -5.916], [-4.197, 6.295, -5.9], [-4.179, 10.365, -5.907], [0.006, 2.154, -5.907], [0.024, 6.225, -5.899], [2.087, 6.262, -4.428], [-2.087, 2.087, -4.428], [-2.087, 6.262, -4.428], [-2.087, 10.436, -4.428], [-6.262, 6.262, -4.428], [2.087, 8.349, -2.952], [-2.087, 4.174, -2.952], [-2.087, 8.349, -2.952], [-6.262, 4.174, -2.952], [2.087, 4.174, -2.952], [-4.174, 8.349, -1.476], [0.0, 0.0, -1.476], [0.0, 4.174, -1.476], [0.0, 8.349, -1.476], [-4.174, 4.174, -1.476], [-4.174, 10.436, 0.0], [0.0, 2.087, 0.0], [0.0, 6.262, 0.0], [-4.174, 2.087, 0.0], [-4.174, 6.262, 0.0], [-2.087, 6.262, 1.476], [-2.087, 10.436, 1.476], [-6.262, 6.262, 1.476], [2.087, 6.262, 1.476], [-2.087, 2.087, 1.476], [-2.087, 8.349, 2.952], [-6.262, 4.174, 2.952], [2.087, 4.174, 2.952], [2.087, 8.349, 2.952], [-2.087, 4.174, 2.952], [0.0, 4.174, 4.428], [0.0, 8.349, 4.428], [-4.174, 4.174, 4.428], [-4.174, 8.349, 4.428], [0.0, 0.0, 4.428], [0.047, 6.231, 5.951], [-4.188, 2.099, 5.896], [-4.14, 6.269, 5.912], [-4.225, 10.408, 5.919], [-0.017, 2.122, 5.932], [-6.234, 6.408, 7.348], [2.104, 6.185, 7.489], [-2.136, 2.102, 7.384], [-2.058, 6.205, 7.383], [-2.117, 10.396, 7.31], [-6.494, 4.245, 8.646], [-1.883, 8.316, 8.807], [2.091, 8.34, 8.834], [-2.099, 4.158, 8.975], [-6.145, 8.308, 9.114], [-4.472, 4.23, 10.014], [-0.071, 0.75, 10.194], [-3.868, 8.365, 10.331], [0.117, 8.052, 10.436], [-1.913, 3.939, 11.613], [1.397, 3.741, 11.63], [-4.216, 10.331, 12.279], [-0.822, 6.219, 12.328], [-0.427, 9.9, 12.352], [-4.469, 6.521, 12.325], [-7.211, 3.974, 12.462], [1.746, 8.874, 12.566], [-0.464, 1.867, 12.563], [-4.604, 3.972, 12.615], [1.691, 6.385, 12.753], [-2.594, 8.311, 12.817], [0.028, 4.431, 14.216], [-6.349, 5.809, 14.196], [-4.943, 8.661, 14.257], [-2.808, 5.822, 14.267], [-2.146, 10.618, 14.357], [-0.113, 7.908, 14.37], [-2.846, 2.408, 14.392], [3.396, 7.918, 14.438], [-0.342, 2.051, 15.587], [-4.618, 4.151, 15.614], [1.657, 6.145, 15.693], [-2.538, 8.214, 15.733], [-4.232, 6.519, 17.042], [1.964, 8.654, 17.109], [-7.019, 4.414, 17.03], [-0.75, 6.501, 17.095], [-2.119, 3.78, 17.069], [-4.218, 10.051, 17.054], [-0.726, 9.999, 17.083], [1.388, 3.73, 17.014], [-0.361, 2.025, 18.369], [-2.508, 8.257, 18.502], [-4.576, 4.123, 18.414], [1.699, 6.152, 18.471], [-0.055, 4.415, 19.809], [-2.165, 10.741, 19.843], [-2.87, 2.303, 19.8], [-4.872, 8.625, 19.836], [-6.269, 5.892, 19.807], [-0.084, 7.934, 19.837], [3.443, 7.954, 19.815], [-2.788, 5.797, 19.846]]}, "structure_relaxed_in_r2scan": {"lattice_angstrom": [[4.174, 8.349, 0.0], [-8.349, 4.174, 0.0], [3.796, -0.076, 35.896]], "species": ["Rh", "Rh", "Rh", "Rh", "Zr", "Zr", "Zr", "Zr", "Zr", "Zr", "Zr", "Zr", "P", "Rh", "Rh", "P", "P", "P", "P", "Zr", "In", "In", "In", "In", "P", "P", "P", "P", "P", "In", "In", "In", "In", "In", "P", "P", "P", "P", "P", "In", "In", "In", "In", "In", "P", "P", "P", "P", "P", "In", "In", "In", "In", "In", "P", "P", "P", "P", "P", "In", "In", "In", "In", "In", "P", "P", "P", "P", "P", "In", "In", "In", "In", "In", "P", "P", "P", "P", "P", "In", "In", "In", "In", "In", "P", "P", "P", "P", "P", "In", "In", "In", "In", "Zr", "In", "P", "P", "P", "P", "P", "P", "Rh", "Rh", "Rh", "Rh", "Zr", "Zr", "Zr", "Zr", "Zr", "Zr", "Zr", "Zr", "Rh", "Rh", "Rh", "Rh", "Zr", "Zr", "Zr", "Zr", "Zr", "Zr", "Zr", "Zr", "Rh", "Rh", "Rh", "Rh", "Zr", "Zr", "Zr", "Zr", "Zr", "Zr", "Zr", "Zr"], "cartesian_positions_angstrom": [[-4.186, 12.562, -14.795], [0.007, 10.454, -14.784], [-2.102, 6.27, -14.71], [-6.279, 8.328, -14.652], [-1.867, 8.706, -13.387], [-2.304, 3.831, -13.404], [0.368, 6.053, -13.348], [-4.538, 6.472, -13.345], [-5.946, 3.696, -13.335], [1.77, 8.822, -13.342], [-4.663, 10.098, -13.289], [0.481, 2.427, -13.268], [-4.175, 12.518, -12.302], [0.002, 10.439, -11.92], [-6.263, 8.351, -11.563], [-4.028, 4.49, -11.605], [-0.132, 8.038, -11.607], [-3.825, 8.249, -11.636], [-0.353, 4.284, -11.629], [-2.087, 6.258, -10.843], [-6.221, 5.871, -10.569], [2.056, 6.655, -10.573], [-1.904, 10.304, -10.153], [-2.267, 2.217, -10.153], [-6.259, 8.343, -9.049], [2.159, 8.404, -8.761], [-6.329, 4.116, -8.762], [-2.09, 4.412, -8.848], [-2.082, 8.111, -8.849], [-0.019, 8.296, -7.354], [-4.153, 4.225, -7.354], [-4.218, 8.322, -7.49], [0.002, -0.001, -7.236], [0.047, 4.2, -7.491], [-4.174, 2.086, -5.92], [-4.195, 6.303, -5.888], [-4.176, 10.37, -5.897], [0.002, 2.152, -5.898], [0.021, 6.219, -5.888], [2.087, 6.262, -4.428], [-2.087, 2.087, -4.428], [-2.087, 6.262, -4.428], [-2.087, 10.436, -4.428], [-6.262, 6.262, -4.428], [2.087, 8.349, -2.952], [-2.087, 4.174, -2.952], [-2.087, 8.349, -2.952], [-6.262, 4.174, -2.952], [2.087, 4.174, -2.952], [-4.174, 8.349, -1.476], [0.0, 0.0, -1.476], [0.0, 4.174, -1.476], [0.0, 8.349, -1.476], [-4.174, 4.174, -1.476], [-4.174, 10.436, 0.0], [0.0, 2.087, 0.0], [0.0, 6.262, 0.0], [-4.174, 2.087, 0.0], [-4.174, 6.262, 0.0], [-2.087, 6.262, 1.476], [-2.087, 10.436, 1.476], [-6.262, 6.262, 1.476], [2.087, 6.262, 1.476], [-2.087, 2.087, 1.476], [-2.087, 8.349, 2.952], [-6.262, 4.174, 2.952], [2.087, 4.174, 2.952], [2.087, 8.349, 2.952], [-2.087, 4.174, 2.952], [0.0, 4.174, 4.428], [0.0, 8.349, 4.428], [-4.174, 4.174, 4.428], [-4.174, 8.349, 4.428], [0.0, 0.0, 4.428], [0.048, 6.232, 5.934], [-4.187, 2.1, 5.889], [-4.141, 6.269, 5.908], [-4.228, 10.407, 5.919], [-0.02, 2.119, 5.928], [-6.232, 6.396, 7.355], [2.096, 6.191, 7.505], [-2.142, 2.107, 7.394], [-2.05, 6.19, 7.386], [-2.113, 10.376, 7.316], [-6.52, 4.226, 8.644], [-1.848, 8.296, 8.814], [2.038, 8.345, 8.847], [-2.117, 4.156, 8.983], [-6.149, 8.314, 9.112], [-4.511, 4.234, 10.052], [-0.114, 0.738, 10.192], [-3.878, 8.344, 10.277], [0.105, 8.136, 10.539], [-1.889, 3.865, 11.6], [1.38, 3.727, 11.628], [-4.18, 10.389, 12.384], [-0.708, 6.072, 12.27], [-0.655, 9.94, 12.39], [-4.443, 6.517, 12.337], [-7.199, 4.021, 12.476], [1.859, 8.796, 12.596], [-0.419, 1.839, 12.576], [-4.653, 3.98, 12.628], [1.776, 6.341, 12.655], [-2.754, 8.519, 12.708], [-0.014, 4.376, 14.217], [-6.326, 5.817, 14.229], [-4.986, 8.634, 14.267], [-2.769, 5.816, 14.219], [-2.171, 10.682, 14.437], [-0.142, 7.917, 14.218], [-2.895, 2.382, 14.284], [3.43, 7.914, 14.475], [-0.399, 2.068, 15.596], [-4.556, 4.132, 15.613], [1.629, 6.165, 15.654], [-2.496, 8.221, 15.66], [-4.196, 6.514, 17.008], [1.96, 8.638, 17.083], [-7.013, 4.416, 17.04], [-0.771, 6.515, 16.991], [-2.154, 3.722, 17.04], [-4.207, 10.079, 17.037], [-0.741, 9.989, 17.08], [1.425, 3.715, 16.946], [-0.368, 2.05, 18.353], [-2.519, 8.224, 18.447], [-4.565, 4.135, 18.403], [1.67, 6.141, 18.398], [0.002, 4.401, 19.745], [-2.185, 10.763, 19.835], [-2.908, 2.255, 19.813], [-4.847, 8.701, 19.78], [-6.24, 5.947, 19.779], [-0.095, 7.893, 19.766], [3.4, 7.99, 19.776], [-2.754, 5.786, 19.824]]}}, {"contact_face": "(110)", "contact_strains_percent": [4.3, -3.5], "area_angstrom2": 104.6, "formula": "In48P56Rh25Zr57", "electron_barrier_eV": 0.43, "hole_barrier_eV": 0.91, "interface_energy_J_per_m2": -0.83, "rough_electron_barriers_at_the_semiconductors_upper_and_lower_faces_from_the_field_in_its_middle_eV": [0.29, 0.56], "k_mesh": [4, 2, 1], "largest_force_eV_per_angstrom": 0.093, "relaxation_settled": true, "thickest_mixed_layer_angstrom": 3.3, "contact_atoms": 82, "contact_atoms_over_3.6_angstrom_from_the_semiconductors": 38, "structure_from_the_learned_potential": {"lattice_angstrom": [[4.174, 4.174, 0.0], [-12.523, 12.523, 0.0], [-2.585, -0.548, 40.479]], "species": ["Zr", "Zr", "Zr", "Zr", "Rh", "Rh", "Rh", "Rh", "Rh", "Rh", "Rh", "Rh", "Zr", "Zr", "Zr", "Zr", "P", "P", "P", "Zr", "P", "Zr", "Zr", "Zr", "Zr", "P", "P", "P", "P", "In", "Zr", "Zr", "Zr", "In", "In", "In", "In", "In", "P", "P", "P", "P", "P", "P", "In", "In", "In", "In", "In", "In", "P", "P", "P", "P", "P", "P", "In", "In", "In", "In", "In", "In", "P", "P", "P", "P", "P", "P", "In", "In", "In", "In", "In", "In", "P", "P", "P", "P", "P", "P", "In", "In", "In", "In", "In", "In", "P", "P", "P", "P", "P", "P", "In", "In", "In", "In", "In", "In", "P", "P", "P", "P", "P", "P", "In", "In", "In", "In", "In", "In", "P", "P", "P", "P", "P", "P", "In", "In", "In", "In", "In", "Rh", "Zr", "Zr", "Zr", "In", "P", "P", "P", "Zr", "Zr", "Zr", "Zr", "Zr", "Zr", "P", "P", "P", "Zr", "Zr", "Zr", "Zr", "Rh", "Rh", "Rh", "Rh", "Rh", "Rh", "Rh", "Rh", "Zr", "Zr", "Zr", "Zr", "Zr", "Zr", "Zr", "Zr", "Zr", "Zr", "Zr", "Zr", "Zr", "Zr", "Zr", "Zr", "Rh", "Rh", "Rh", "Rh", "Rh", "Rh", "Rh", "Rh", "Zr", "Zr", "Zr", "Zr", "Zr", "Zr", "Zr", "Zr", "Zr", "Zr", "Zr", "Zr"], "cartesian_positions_angstrom": [[-5.48, 12.67, -16.528], [-10.842, 13.814, -16.508], [0.592, 6.286, -16.358], [-4.568, 7.362, -16.144], [-0.858, 1.613, -15.816], [-10.251, 11.22, -15.797], [-7.091, 8.046, -15.637], [-4.98, 10.095, -15.63], [-8.142, 13.221, -15.72], [-1.968, 6.776, -15.549], [-4.087, 4.708, -15.51], [1.148, 3.765, -15.396], [-7.606, 10.646, -14.722], [-8.78, 15.755, -14.735], [-1.486, 4.17, -14.688], [-2.466, 9.399, -14.577], [-6.232, 13.692, -14.219], [-10.0, 13.029, -14.118], [1.872, 5.833, -13.91], [-4.504, 11.89, -13.413], [-5.968, 7.431, -13.412], [-0.336, 7.139, -13.23], [-3.594, 6.24, -13.123], [0.365, 1.654, -13.078], [-8.088, 13.35, -12.461], [-2.621, 8.326, -12.231], [-6.709, 11.085, -12.227], [-1.276, 4.963, -12.197], [-8.571, 16.026, -12.213], [-9.138, 10.36, -11.91], [1.38, 4.385, -11.828], [-5.12, 9.106, -11.727], [-6.137, 6.144, -10.898], [-1.456, 2.606, -10.666], [-4.629, 11.867, -10.423], [-10.459, 14.337, -10.4], [-2.889, 6.191, -10.123], [-6.992, 14.621, -9.936], [-6.135, 8.222, -9.251], [1.988, 4.187, -9.129], [-2.049, 8.401, -8.993], [-6.207, 12.58, -8.584], [-2.127, 4.149, -8.746], [-10.538, 12.525, -8.666], [-3.964, 12.551, -7.358], [-8.399, 12.444, -7.27], [-0.098, 8.285, -7.345], [-4.156, 8.363, -7.515], [3.965, 4.245, -7.408], [0.028, 4.199, -7.436], [-8.32, 10.392, -5.838], [-8.373, 14.638, -5.935], [-4.181, 6.284, -5.946], [-4.152, 10.413, -5.948], [-0.019, 2.123, -5.91], [0.004, 6.221, -5.877], [-6.262, 6.262, -4.428], [-6.262, 10.436, -4.428], [2.087, 6.262, -4.428], [-2.087, 6.262, -4.428], [-6.262, 14.611, -4.428], [-10.436, 14.611, -4.428], [-6.262, 8.349, -2.952], [-6.262, 12.524, -2.952], [-2.087, 4.174, -2.952], [-2.087, 8.349, -2.952], [-10.436, 12.524, -2.952], [2.087, 4.174, -2.952], [0.0, 8.349, -1.476], [-4.174, 8.349, -1.476], [4.174, 4.174, -1.476], [0.0, 4.174, -1.476], [-4.174, 12.524, -1.476], [-8.349, 12.524, -1.476], [-4.174, 6.262, 0.0], [-4.174, 10.436, 0.0], [0.0, 2.087, 0.0], [0.0, 6.262, 0.0], [-8.349, 10.436, 0.0], [-8.349, 14.611, 0.0], [2.087, 6.262, 1.476], [-2.087, 6.262, 1.476], [-6.262, 14.611, 1.476], [-10.436, 14.611, 1.476], [-2.087, 10.436, 1.476], [-6.262, 10.436, 1.476], [-2.087, 4.174, 2.952], [-2.087, 8.349, 2.952], [-10.436, 12.524, 2.952], [2.087, 4.174, 2.952], [-6.262, 8.349, 2.952], [-6.262, 12.524, 2.952], [4.174, 4.174, 4.428], [0.0, 4.174, 4.428], [-4.174, 12.524, 4.428], [-8.349, 12.524, 4.428], [0.0, 8.349, 4.428], [-4.174, 8.349, 4.428], [-0.011, 2.093, 5.891], [0.045, 6.252, 5.939], [-8.346, 10.425, 5.872], [-8.301, 14.607, 5.899], [-4.214, 6.265, 5.911], [-4.212, 10.452, 5.965], [-6.188, 14.575, 7.405], [-10.429, 14.517, 7.312], [-2.104, 10.55, 7.431], [-6.35, 10.488, 7.441], [2.142, 6.205, 7.442], [-2.106, 6.203, 7.316], [-2.134, 8.34, 8.731], [-1.958, 4.172, 8.897], [-10.298, 12.517, 8.886], [2.418, 4.06, 8.876], [-6.535, 12.551, 8.944], [-6.352, 8.463, 9.037], [-7.978, 15.347, 10.121], [-0.214, 7.591, 10.187], [-4.433, 11.896, 10.265], [-4.012, 8.8, 10.38], [0.429, 3.78, 10.382], [-7.31, 12.678, 11.19], [-10.094, 13.32, 11.393], [-2.114, 4.887, 11.439], [-6.605, 9.718, 11.616], [-0.887, 0.996, 11.545], [-8.929, 11.059, 11.892], [-6.301, 7.116, 12.448], [-1.998, 7.202, 12.41], [0.495, 6.187, 12.654], [-5.23, 12.872, 12.96], [-7.288, 15.098, 13.002], [-4.932, 5.037, 13.36], [0.12, 3.18, 13.308], [-4.134, 8.306, 13.416], [-9.965, 14.623, 13.696], [-2.563, 3.899, 13.785], [-5.638, 10.38, 14.001], [-8.116, 12.156, 14.165], [3.035, 4.656, 14.645], [-1.906, 6.084, 14.806], [-2.969, 11.262, 14.9], [-10.82, 12.759, 15.024], [-7.586, 9.699, 15.495], [0.622, 5.192, 15.57], [-2.37, 8.706, 15.752], [-4.495, 6.62, 15.76], [-1.398, 3.077, 15.675], [-8.583, 14.707, 15.634], [-5.632, 11.875, 15.832], [-10.135, 10.279, 16.05], [0.221, 8.013, 16.248], [1.169, 2.592, 16.302], [-5.005, 9.157, 16.454], [2.158, 5.806, 17.875], [-9.224, 13.184, 17.75], [-3.984, 12.236, 17.942], [-2.934, 6.995, 17.968], [-0.891, 4.711, 17.862], [-8.091, 16.297, 17.75], [-7.088, 11.061, 17.936], [-1.838, 10.078, 18.015], [1.248, 2.709, 19.404], [-6.039, 14.276, 19.32], [-5.041, 9.003, 19.585], [0.148, 7.929, 19.466], [-1.401, 3.231, 20.17], [-8.648, 14.756, 20.066], [-7.645, 9.545, 20.282], [-2.445, 8.466, 20.317], [0.672, 5.324, 20.21], [-10.742, 12.66, 20.148], [-5.524, 11.644, 20.254], [-4.532, 6.37, 20.322], [-1.936, 5.827, 20.982], [3.32, 4.822, 20.851], [-8.114, 12.18, 20.85], [-2.95, 11.085, 21.115], [0.126, 3.773, 22.491], [-7.109, 15.338, 22.458], [-6.069, 10.066, 22.624], [-0.966, 8.943, 22.634], [1.249, 6.895, 22.538], [-10.163, 14.207, 22.457], [-4.984, 13.159, 22.575], [-4.031, 7.832, 22.662]]}, "structure_relaxed_in_r2scan": {"lattice_angstrom": [[4.174, 4.174, 0.0], [-12.523, 12.523, 0.0], [-2.373, -0.373, 40.472]], "species": ["Zr", "Zr", "Zr", "Zr", "Rh", "Rh", "Rh", "Rh", "Rh", "Rh", "Rh", "Rh", "Zr", "Zr", "Zr", "Zr", "P", "P", "P", "Zr", "P", "Zr", "Zr", "Zr", "Zr", "P", "P", "P", "P", "In", "Zr", "Zr", "Zr", "In", "In", "In", "In", "In", "P", "P", "P", "P", "P", "P", "In", "In", "In", "In", "In", "In", "P", "P", "P", "P", "P", "P", "In", "In", "In", "In", "In", "In", "P", "P", "P", "P", "P", "P", "In", "In", "In", "In", "In", "In", "P", "P", "P", "P", "P", "P", "In", "In", "In", "In", "In", "In", "P", "P", "P", "P", "P", "P", "In", "In", "In", "In", "In", "In", "P", "P", "P", "P", "P", "P", "In", "In", "In", "In", "In", "In", "P", "P", "P", "P", "P", "P", "In", "In", "In", "In", "In", "Rh", "Zr", "Zr", "Zr", "In", "P", "P", "P", "Zr", "Zr", "Zr", "Zr", "Zr", "Zr", "P", "P", "P", "Zr", "Zr", "Zr", "Zr", "Rh", "Rh", "Rh", "Rh", "Rh", "Rh", "Rh", "Rh", "Zr", "Zr", "Zr", "Zr", "Zr", "Zr", "Zr", "Zr", "Zr", "Zr", "Zr", "Zr", "Zr", "Zr", "Zr", "Zr", "Rh", "Rh", "Rh", "Rh", "Rh", "Rh", "Rh", "Rh", "Zr", "Zr", "Zr", "Zr", "Zr", "Zr", "Zr", "Zr", "Zr", "Zr", "Zr", "Zr"], "cartesian_positions_angstrom": [[-5.565, 12.614, -16.562], [-10.876, 13.899, -16.685], [0.574, 6.295, -16.458], [-4.616, 7.367, -16.151], [-0.862, 1.63, -15.823], [-10.283, 11.251, -15.822], [-7.154, 8.071, -15.562], [-5.055, 10.096, -15.529], [-8.213, 13.237, -15.743], [-1.986, 6.782, -15.473], [-4.085, 4.673, -15.468], [1.16, 3.797, -15.411], [-7.702, 10.663, -14.725], [-8.735, 15.796, -14.792], [-1.463, 4.139, -14.767], [-2.521, 9.342, -14.553], [-6.31, 13.73, -14.264], [-10.107, 13.068, -14.213], [1.807, 5.728, -14.011], [-4.594, 11.835, -13.464], [-6.006, 7.366, -13.485], [-0.383, 7.062, -13.228], [-3.608, 6.185, -13.121], [0.253, 1.685, -13.064], [-8.212, 13.434, -12.502], [-2.699, 8.284, -12.185], [-6.874, 11.161, -12.17], [-1.241, 4.772, -12.273], [-8.531, 16.071, -12.235], [-9.205, 10.203, -11.804], [1.432, 4.357, -11.879], [-5.188, 9.115, -11.904], [-6.191, 6.175, -10.945], [-1.889, 2.615, -10.616], [-4.751, 11.602, -10.332], [-10.47, 14.356, -10.367], [-2.875, 6.19, -10.126], [-7.112, 14.577, -9.916], [-6.147, 8.248, -9.292], [2.002, 4.166, -9.094], [-2.042, 8.435, -9.004], [-6.167, 12.618, -8.536], [-2.152, 4.194, -8.68], [-10.532, 12.489, -8.697], [-3.906, 12.576, -7.358], [-8.392, 12.438, -7.285], [-0.131, 8.299, -7.317], [-4.153, 8.37, -7.532], [3.987, 4.239, -7.394], [0.038, 4.189, -7.43], [-8.32, 10.403, -5.826], [-8.372, 14.627, -5.926], [-4.184, 6.301, -5.939], [-4.152, 10.426, -5.952], [-0.017, 2.121, -5.897], [-0.001, 6.22, -5.873], [-6.262, 6.262, -4.428], [-6.262, 10.436, -4.428], [2.087, 6.262, -4.428], [-2.087, 6.262, -4.428], [-6.262, 14.611, -4.428], [-10.436, 14.611, -4.428], [-6.262, 8.349, -2.952], [-6.262, 12.524, -2.952], [-2.087, 4.174, -2.952], [-2.087, 8.349, -2.952], [-10.436, 12.524, -2.952], [2.087, 4.174, -2.952], [0.0, 8.349, -1.476], [-4.174, 8.349, -1.476], [4.174, 4.174, -1.476], [0.0, 4.174, -1.476], [-4.174, 12.524, -1.476], [-8.349, 12.524, -1.476], [-4.174, 6.262, 0.0], [-4.174, 10.436, 0.0], [0.0, 2.087, 0.0], [0.0, 6.262, 0.0], [-8.349, 10.436, 0.0], [-8.349, 14.611, 0.0], [2.087, 6.262, 1.476], [-2.087, 6.262, 1.476], [-6.262, 14.611, 1.476], [-10.436, 14.611, 1.476], [-2.087, 10.436, 1.476], [-6.262, 10.436, 1.476], [-2.087, 4.174, 2.952], [-2.087, 8.349, 2.952], [-10.436, 12.524, 2.952], [2.087, 4.174, 2.952], [-6.262, 8.349, 2.952], [-6.262, 12.524, 2.952], [4.174, 4.174, 4.428], [0.0, 4.174, 4.428], [-4.174, 12.524, 4.428], [-8.349, 12.524, 4.428], [0.0, 8.349, 4.428], [-4.174, 8.349, 4.428], [-0.029, 2.093, 5.87], [0.06, 6.262, 5.93], [-8.358, 10.426, 5.884], [-8.308, 14.599, 5.91], [-4.2, 6.265, 5.9], [-4.222, 10.449, 5.957], [-6.2, 14.557, 7.432], [-10.469, 14.476, 7.288], [-2.099, 10.514, 7.4], [-6.353, 10.475, 7.446], [2.15, 6.233, 7.451], [-2.088, 6.217, 7.305], [-2.096, 8.334, 8.744], [-1.929, 4.213, 8.906], [-10.346, 12.504, 8.894], [2.336, 4.029, 8.788], [-6.499, 12.53, 8.974], [-6.331, 8.408, 9.011], [-8.142, 15.475, 10.072], [-0.132, 7.766, 10.234], [-4.358, 11.911, 10.243], [-3.994, 8.651, 10.391], [0.431, 4.005, 10.398], [-7.539, 12.773, 11.136], [-10.093, 13.246, 11.456], [-2.104, 5.248, 11.368], [-6.488, 9.942, 11.49], [-0.786, 1.079, 11.727], [-8.916, 10.897, 11.881], [-6.448, 7.468, 12.639], [-1.868, 7.485, 12.456], [0.673, 6.402, 12.735], [-4.844, 12.799, 13.1], [-7.19, 14.963, 12.888], [-4.872, 5.367, 13.327], [0.164, 3.425, 13.302], [-4.074, 8.599, 13.439], [-9.986, 14.749, 13.584], [-2.498, 4.248, 13.665], [-5.871, 10.41, 14.066], [-8.1, 12.096, 14.101], [3.227, 4.719, 14.759], [-1.78, 6.337, 14.8], [-2.718, 11.495, 15.168], [-10.724, 12.793, 14.833], [-7.509, 9.892, 15.738], [0.708, 5.379, 15.467], [-2.201, 8.895, 15.772], [-4.287, 6.802, 15.786], [-1.338, 3.27, 15.481], [-8.509, 14.703, 15.413], [-5.436, 11.964, 15.772], [-10.149, 10.336, 16.072], [0.37, 8.186, 16.163], [1.215, 2.616, 16.256], [-4.799, 9.338, 16.592], [2.348, 5.906, 17.717], [-9.151, 13.332, 17.676], [-3.832, 12.369, 18.114], [-2.761, 7.186, 18.013], [-0.699, 4.813, 17.768], [-7.979, 16.359, 17.68], [-6.904, 11.252, 18.015], [-1.618, 10.228, 18.056], [1.369, 2.856, 19.286], [-5.938, 14.431, 19.34], [-4.882, 9.174, 19.744], [0.362, 8.102, 19.412], [-1.239, 3.398, 20.062], [-8.519, 14.884, 20.046], [-7.542, 9.742, 20.283], [-2.245, 8.626, 20.322], [0.825, 5.494, 20.044], [-10.613, 12.823, 20.071], [-5.422, 11.846, 20.298], [-4.318, 6.506, 20.343], [-1.735, 6.022, 20.952], [3.456, 4.957, 20.731], [-8.023, 12.358, 20.882], [-2.768, 11.231, 21.186], [0.273, 4.038, 22.407], [-6.967, 15.507, 22.4], [-5.928, 10.236, 22.683], [-0.818, 9.158, 22.661], [1.411, 7.101, 22.405], [-10.033, 14.402, 22.398], [-4.785, 13.284, 22.621], [-3.86, 8.028, 22.712]]}}], "notes_on_the_results": {"notes": ["in cells 1, 2 and 3 the two interfaces together are rich in the semiconductor's anions, as the search could choose among a face's endings and add atoms; a real contact with fewer to draw on could have another barrier", "the chemical potentials given are in the middle of the range that the two crystals allow; the search could add or remove atoms at those, as if from a reservoir, and the interface energy includes what that gained; had the two crystals been their only source, with pure elements left over, the same cells would give about −0.4 J/m², or less if those elements reacted in turn", "at electron barriers under 0.09 eV the Fermi level is inside r²SCAN's own conduction band, whose electrons may hold the barrier up", "in 2 of its 3 cells the two crystals have mixed, so the interface isn't abrupt: the barrier there is that of the mixed layer found, and not of the contact's own crystal and face, and the interface energy includes the heat of that reaction, as far as this thin cell and short search let it go"]}, "run_times": ["structure search with the learned potential PET-MAD, 3 runs (137 to 186 atoms): 786 to 1,039 s each on 16 vCPUs (AMD EPYC).", "r²SCAN relaxation in our DFT code, 3 runs (137 to 186 atoms): 249 to 1,449 s each on 16 vCPUs (AMD EPYC, Intel Xeon).", "r²SCAN single point in our DFT code (175 atoms): 181 s on 60 vCPUs (AMD EPYC).", "r²SCAN single point in our DFT code (137 atoms): 200 s on 16 vCPUs (AMD EPYC).", "r²SCAN single point in our DFT code (186 atoms): 154 s on 60 vCPUs (AMD EPYC)."]}